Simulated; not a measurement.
{"formula": "In4Te3", "space_group": "Pnnm", "property": "relaxed structure and ground state", "method": {"name": "revPBE+D3", "program": "dft", "in_general": "The crystal is relaxed with density functional theory in a plane-wave PAW code, using revPBE+D3, with spin. That is revPBE, a GGA functional, with the D3(BJ) correction for dispersion forces. DFT starts from a learned potential's guess (PET-MAD or PET-OMat) where that lies near the starting structure, and from the starting structure too where the guess goes far. A few collinear magnetic orders are tried wherever a moment survives, and the relaxation keeps the starting symmetry unless such an order lowers it. All this is at 0 K, for perfectly ordered crystals, without zero-point energy, spin–orbit coupling or a Hubbard U.", "caveats": ["Spin–orbit coupling, which is left out, may narrow or close this gap. In our tests on 257 tellurides, pooled over methods from PBE and r²SCAN to hybrids and G₀W₀, it took 0.2 eV off the gap in the median, and up to 0.6."]}, "values": {"volume_Å3_per_atom": 31.13, "density_g_per_cm3": 6.42, "formation_energy_eV_per_atom": -0.236, "band_gap_eV": 0.12, "least_direct_gap_eV": 0.12, "magnetic_order": "none"}, "structure": {"cell": {"a": 12.713, "b": 15.337, "c": 4.47}, "sites": [["In", "4g", 0.0243, 0.1815, 0], ["In", "4g", 0.1011, 0.4275, 0], ["In", "4g", 0.1468, 0.0305, 0], ["In", "4g", 0.1563, 0.7123, 0], ["Te", "4g", 0.3516, 0.4136, 0], ["Te", "4g", 0.3641, 0.0906, 0], ["Te", "4g", 0.3653, 0.7754, 0]], "relaxed_in": "revPBE+D3", "starting_structure": "a measured one from the Crystallography Open Database", "before_relaxation": {"space_group": "Pnnm", "cell": {"a": 12.756, "b": 15.63, "c": 4.441}, "sites": [["In", "4g", 0.0248, 0.1831, 0], ["In", "4g", 0.1019, 0.4276, 0], ["In", "4g", 0.1459, 0.036, 0], ["In", "4g", 0.1551, 0.7154, 0], ["Te", "4g", 0.3519, 0.4223, 0], ["Te", "4g", 0.3605, 0.0965, 0], ["Te", "4g", 0.3626, 0.7739, 0]]}}, "measured": ["Measured at an unlisted temperature: a = 12.756 Å, b = 15.630 Å and c = 4.441 Å (Hogg and Sutherland, Acta Crystallographica B 29, 2483, 1973; COD 2106339). The relaxed volume is 1.6% smaller. In the measured cell, the relaxed fractional coordinates put every atom within 0.14 Å of its measured place."], "notes_on_the_results": {"notes": ["Relaxed In₄Te₃: space group Pnnm, 28 atoms in the primitive cell, 31.13 Å³ per atom, 6.42 g/cm³", "Neighbours: In1 has 2 In at 2.79 and 2.81 Å and 4 Te (2 at 3.01 and 2 at 3.46 Å) [InTe₄, all to one side, with angles of 81, 91, 96 and 168°]. In2 has 7 Te at 3.19 to 3.76 Å and 1 In at 3.40 Å. In3 and In4 have 1 In at 2.79 to 2.81 Å and 3 Te at 2.83 to 2.92 Å [InTe₃, with angles of 100, 101, 103 and 108°]. Te1 has 5 In (2 at 2.87, 1 at 3.19 and 2 at 3.46 Å). Te2 has 7 In (3 at 2.91 to 2.92 and 4 at 3.38 to 3.76 Å). Te3 has 5 In (1 at 2.83, 2 at 3.01 and 2 at 3.26 Å).", "DFT ends in this structure both from the starting structure and from a learned potential's guess.", "Formation energy: −0.236 eV per atom, from fcc In (space group Fm-3m, not its usual form) and trigonal Te (space group P3_121).", "Magnetism: no moments survive from a start with parallel spins.", "Band gap (revPBE+D3): 0.12 eV, direct, at a point near k = (0, 0.08, 0). Spin–orbit coupling, which is left out, may narrow or close this gap. In our tests on 257 tellurides, pooled over methods from PBE and r²SCAN to hybrids and G₀W₀, it took 0.2 eV off the gap in the median, and up to 0.6. Here k is in the reciprocal axes of the conventional cell."]}, "run_times": {"this_calculation": ["The learned potential PET-MAD, first guess at the structure, which DFT may not use (28 atoms): 17 s on 4 vCPUs (AMD EPYC).", "revPBE+D3 single point, 4 runs (28 atoms, 12 k-points): from 13 s (light settings) to 66 s (spin-polarised) on 4 vCPUs (AMD EPYC), summing to 2.9 min.", "revPBE+D3 relaxation, 3 runs (28 atoms): from 20 s (12 k-points, 6 steps) to 34 s (24 k-points, 9 steps) on 16 vCPUs, summing to 87 s.", "revPBE+D3 relaxation (28 atoms, 12 k-points, 5 steps): 36 s on 4 vCPUs (AMD EPYC).", "revPBE+D3 single point with band energies, 6 runs (28 atoms, 32 k-points): from 12 s (bands at 15 k-points) to 41 s (bands at 66 k-points) on 16 vCPUs, summing to 2.6 min.", "s-dftd3, D3 dispersion energies at several volumes (28 atoms): 2 s on 4 vCPUs (AMD EPYC).", "Together these used 81 vCPU-minutes."]}}